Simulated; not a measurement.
{"series": "XPS lines: interstitial H in a stack of Si₄O₅N₂ on Si(001), by its depth at interface 1, Si(001) under Si₄O₅N₂", "what_changes": "its depth. The atom with the hole differs too, as each member says", "about": "These values are gathered from the members' own records, and the series may have further members that aren't given here. A pair of members is compared in the methods that have both. The methods disagree on it if two put it in opposite orders, each by more than any stated margin, and it's otherwise too close to tell if one is within that margin. Signs are counted likewise. A percentage is null where the mean size is within the margin. Agreement between methods doesn't show that they're right.", "quantities": [{"quantity": "the change that the defect makes in an atom's Si 2p binding energy, in eV, with the defect in charge −1", "methods_and_checks": ["XPS binding energies by ΔSCF in VASP 6.6.1, with plane waves to 420 eV and PAW potentials, in the screened hybrid HSE06, the meta-GGA r²SCAN and the GGA PBEsol, each self-consistent. A binding energy is the total energy with one core electron taken from one atom, less the ground state's, with the atoms held. The valence electrons relax about the hole. The hole is spherical and has no spin, and the other core electrons are frozen, so there are no multiplets, spin–orbit splittings, satellites or widths. The structures were relaxed beforehand in our DFT code's HSE06. The runs have the one k-point (¼, ¼, ¼). The electron leaves the cell, and the hole's periodic images are removed by this study's own solution of Komsa and Pasquarello's model, with the layers' calculated optical permittivities. That leaves a lone hole at its nearest interface, with the thick layer on each side going on for ever, and with any layer of under 8.5 Å between them as it is. No layer has free carriers. The defect has the lowest form that a search found near its site, from starts that were built by rule or proposed by learned potentials. It's named as it was built, and its bonds show what it became. Only a few of the added and near atoms have a hole. Most near ones were picked for a bond to an added atom or for the largest change of their potential in our DFT code, so they aren't typical. Each charge has the spin that a search for lower electronic states found in our DFT code, and keeps it with the hole. Of the charges that stayed at the defect, those given are up to three that HSE06 has lowest as the Fermi level crosses the gap of Si, with the one at its top, and the neutral one of a bare O vacancy. None under −4 was tried, and those over +4 only for some impurities and added protons. The defect's own images are removed by that model too, with static permittivities, and its cell is lined up with the clean stack at the far atoms. Each binding energy is calculated as a difference from the same line in a gas, and put on an absolute scale by the measured Si 2p at 107.3 eV in SiH₄ (as given in Ozaki, arXiv:1607.05544, 2016). A shift uses no measured value. The valence edge of Si is its bulk's, at the layer's middle in the clean stack, in each functional's own bands, and a crystal's includes spin–orbit coupling. Its distance from this cell's last filled level is our DFT code's, with r²SCAN's for PBEsol. A measurement from the Fermi level is higher by that level's height over the edge. Against measurements, this study's HSE06 values (r²SCAN's at metals) were off on average by 0.32 eV (28.4%) in 55 shifts of atoms at interfaces or defects (with the right sign in 50 of the 51 of 0.3 eV or more), 0.33 eV (12.1%) in 16 shifts between layers (with the right sign in 16 of the 16 of 0.3 eV or more) and 0.42 eV (42% of a typical shift of 1 eV) in 38 lines counted from another element's or from a metal's Fermi level. Our marks are 25% with nine right signs in ten for each of the first two groups, and 0.5 eV for the third. By those, the first misses. Without GeO₂'s values, whose miss led us to change Ge's PAW file, the first group was 0.29 eV (26.6%) off, and the first misses. 49 more measured values have no calculated one. A measured peak's assignment to a bonding is itself often inferred, and some were measured on another shell, as Ga's and Ge's 3d. Of the shifts in the first two groups, Si's 36 were 0.20 eV (10.8%) off. As a test of the frozen core, HSE06's shifts between gas molecules were set against all-electron ΔSCF in PySCF: Si 2p was, on average over 5 shifts, 0.26 eV (12%) too large. Each value is one atom's, in one small model, and atoms of one bonding differ by a few tenths of an eV in a glass. The core is frozen but for the hole."], "members": [{"member": "interstitial H, 7.4 Å into the Si from interface 1: Si75, bonded to the added H, with bonds to four Si and one H", "HSE06": -0.47, "r²SCAN": -0.46}, {"member": "interstitial H, 7.4 Å into the Si from interface 1: Si84, 2.7 Å from the defect's centre, with bonds to four Si", "HSE06": -0.64, "r²SCAN": -0.62, "PBEsol": -0.54}, {"member": "interstitial H, 7.4 Å into the Si from interface 1: Si86, 4.1 Å from the defect's centre, with bonds to four Si", "HSE06": -0.73, "r²SCAN": -0.71, "PBEsol": -0.61}, {"member": "interstitial H, 1.0 Å into the Si from interface 1: Si102, 2.9 Å from the defect's centre, with bonds to four Si", "note": "With the defect in charge −1, the stack's own bond Si112–H119 has broken.", "HSE06": -0.5}, {"member": "interstitial H, 1.0 Å into the Si from interface 1: Si112, bonded to the added H, with bonds to three Si and one H", "note": "With the defect in charge −1, the stack's own bond Si112–H119 has broken."}, {"member": "interstitial H, 0.1 Å into the amorphous Si₄O₅N₂ from interface 1: Si115, bonded to the added H, with bonds to two Si, one H and one N", "HSE06": -1.38, "r²SCAN": -1.34, "PBEsol": -1.23}]}, {"quantity": "the change that the defect makes in an atom's Si 2p binding energy, in eV, with the defect in charge +1", "methods_and_checks": ["XPS binding energies by ΔSCF in VASP 6.6.1, with plane waves to 420 eV and PAW potentials, in the screened hybrid HSE06, the meta-GGA r²SCAN and the GGA PBEsol, each self-consistent. A binding energy is the total energy with one core electron taken from one atom, less the ground state's, with the atoms held. The valence electrons relax about the hole. The hole is spherical and has no spin, and the other core electrons are frozen, so there are no multiplets, spin–orbit splittings, satellites or widths. The structures were relaxed beforehand in our DFT code's HSE06. The runs have the one k-point (¼, ¼, ¼). The electron leaves the cell, and the hole's periodic images are removed by this study's own solution of Komsa and Pasquarello's model, with the layers' calculated optical permittivities. That leaves a lone hole at its nearest interface, with the thick layer on each side going on for ever, and with any layer of under 8.5 Å between them as it is. No layer has free carriers. The defect has the lowest form that a search found near its site, from starts that were built by rule or proposed by learned potentials. It's named as it was built, and its bonds show what it became. Only a few of the added and near atoms have a hole. Most near ones were picked for a bond to an added atom or for the largest change of their potential in our DFT code, so they aren't typical. Each charge has the spin that a search for lower electronic states found in our DFT code, and keeps it with the hole. Of the charges that stayed at the defect, those given are up to three that HSE06 has lowest as the Fermi level crosses the gap of Si, with the one at its top, and the neutral one of a bare O vacancy. None under −4 was tried, and those over +4 only for some impurities and added protons. The defect's own images are removed by that model too, with static permittivities, and its cell is lined up with the clean stack at the far atoms. Each binding energy is calculated as a difference from the same line in a gas, and put on an absolute scale by the measured Si 2p at 107.3 eV in SiH₄ (as given in Ozaki, arXiv:1607.05544, 2016). A shift uses no measured value. The valence edge of Si is its bulk's, at the layer's middle in the clean stack, in each functional's own bands, and a crystal's includes spin–orbit coupling. Its distance from this cell's last filled level is our DFT code's, with r²SCAN's for PBEsol. A measurement from the Fermi level is higher by that level's height over the edge. Against measurements, this study's HSE06 values (r²SCAN's at metals) were off on average by 0.32 eV (28.4%) in 55 shifts of atoms at interfaces or defects (with the right sign in 50 of the 51 of 0.3 eV or more), 0.33 eV (12.1%) in 16 shifts between layers (with the right sign in 16 of the 16 of 0.3 eV or more) and 0.42 eV (42% of a typical shift of 1 eV) in 38 lines counted from another element's or from a metal's Fermi level. Our marks are 25% with nine right signs in ten for each of the first two groups, and 0.5 eV for the third. By those, the first misses. Without GeO₂'s values, whose miss led us to change Ge's PAW file, the first group was 0.29 eV (26.6%) off, and the first misses. 49 more measured values have no calculated one. A measured peak's assignment to a bonding is itself often inferred, and some were measured on another shell, as Ga's and Ge's 3d. Of the shifts in the first two groups, Si's 36 were 0.20 eV (10.8%) off. As a test of the frozen core, HSE06's shifts between gas molecules were set against all-electron ΔSCF in PySCF: Si 2p was, on average over 5 shifts, 0.26 eV (12%) too large. Each value is one atom's, in one small model, and atoms of one bonding differ by a few tenths of an eV in a glass. The core is frozen but for the hole."], "members": [{"member": "interstitial H, 5.4 Å into the Si from interface 1: Si84, bonded to the added H, with bonds to three Si and one H", "HSE06": 1.04}, {"member": "interstitial H, 5.4 Å into the Si from interface 1: Si86, 2.8 Å from the defect's centre, with bonds to four Si", "HSE06": 0.43, "r²SCAN": 0.4, "PBEsol": 0.35}, {"member": "interstitial H, 1.3 Å into the Si from interface 1: Si102, bonded to the added H, with bonds to three Si and one H", "HSE06": 1.15}, {"member": "interstitial H, 1.3 Å into the Si from interface 1: Si112, 4.6 Å from the defect's centre, with bonds to three Si and one H", "HSE06": 0.31, "r²SCAN": 0.3, "PBEsol": 0.25}, {"member": "interstitial H, 0.1 Å into the Si from interface 1: Si115, bonded to the added H, with bonds to two Si, one H and one N", "note": "With the defect in charge +1, O199 lies 1.9 Å from its own site in the clean stack; 4 bonds beyond the defect's own atoms have formed or broken, so the changes include a rearrangement of the stack.", "HSE06": -0.63, "r²SCAN": -0.63, "PBEsol": -0.61}], "agreement": {"margin": 0.1, "all methods": {"on_each_member's_sign": {"agree": 3, "disagree": 0}, "on_each_pair's_order": {"agree": 2, "disagree": 0, "too_close_to_tell": 1}}, "r²SCAN against HSE06": {"on_each_member's_sign": {"agree": 3, "disagree": 0}, "on_each_pair's_order": {"agree": 2, "disagree": 0, "too_close_to_tell": 1}, "mean_difference": -0.0133, "mean_absolute_difference_as_percent_of_the_mean_size": 2.9, "mean_absolute_difference_in_changes_between_members_as_percent_of_their_mean_size": 2.8}, "PBEsol against HSE06": {"on_each_member's_sign": {"agree": 3, "disagree": 0}, "on_each_pair's_order": {"agree": 2, "disagree": 0, "too_close_to_tell": 1}, "mean_difference": -0.04, "mean_absolute_difference_as_percent_of_the_mean_size": 11.7, "mean_absolute_difference_in_changes_between_members_as_percent_of_their_mean_size": 9.4}}}, {"quantity": "the change that the defect makes in an atom's O 1s binding energy, in eV, with the defect in charge +1", "methods_and_checks": ["XPS binding energies by ΔSCF in VASP 6.6.1, with plane waves to 420 eV and PAW potentials, in the screened hybrid HSE06, the meta-GGA r²SCAN and the GGA PBEsol, each self-consistent. A binding energy is the total energy with one core electron taken from one atom, less the ground state's, with the atoms held. The valence electrons relax about the hole. The hole is spherical and has no spin, and the other core electrons are frozen, so there are no multiplets, spin–orbit splittings, satellites or widths. The structures were relaxed beforehand in our DFT code's HSE06. The runs have the one k-point (¼, ¼, ¼). The electron leaves the cell, and the hole's periodic images are removed by this study's own solution of Komsa and Pasquarello's model, with the layers' calculated optical permittivities. That leaves a lone hole at its nearest interface, with the thick layer on each side going on for ever, and with any layer of under 8.5 Å between them as it is. No layer has free carriers. The defect has the lowest form that a search found near its site, from starts that were built by rule or proposed by learned potentials. It's named as it was built, and its bonds show what it became. Only a few of the added and near atoms have a hole. Most near ones were picked for a bond to an added atom or for the largest change of their potential in our DFT code, so they aren't typical. Each charge has the spin that a search for lower electronic states found in our DFT code, and keeps it with the hole. Of the charges that stayed at the defect, those given are up to three that HSE06 has lowest as the Fermi level crosses the gap of Si, with the one at its top, and the neutral one of a bare O vacancy. None under −4 was tried, and those over +4 only for some impurities and added protons. The defect's own images are removed by that model too, with static permittivities, and its cell is lined up with the clean stack at the far atoms. Each binding energy is calculated as a difference from the same line in a gas, and put on an absolute scale by the measured O 1s at 539.9 eV in H₂O (as given in Huang, J. Chem. Theory Comput., 20, 7990, 2024). A shift uses no measured value. The valence edge of Si is its bulk's, at the layer's middle in the clean stack, in each functional's own bands, and a crystal's includes spin–orbit coupling. Its distance from this cell's last filled level is our DFT code's, with r²SCAN's for PBEsol. A measurement from the Fermi level is higher by that level's height over the edge. Against measurements, this study's HSE06 values (r²SCAN's at metals) were off on average by 0.32 eV (28.4%) in 55 shifts of atoms at interfaces or defects (with the right sign in 50 of the 51 of 0.3 eV or more), 0.33 eV (12.1%) in 16 shifts between layers (with the right sign in 16 of the 16 of 0.3 eV or more) and 0.42 eV (42% of a typical shift of 1 eV) in 38 lines counted from another element's or from a metal's Fermi level. Our marks are 25% with nine right signs in ten for each of the first two groups, and 0.5 eV for the third. By those, the first misses. Without GeO₂'s values, whose miss led us to change Ge's PAW file, the first group was 0.29 eV (26.6%) off, and the first misses. 49 more measured values have no calculated one. A measured peak's assignment to a bonding is itself often inferred, and some were measured on another shell, as Ga's and Ge's 3d. Of the shifts in the first two groups, O's 12 were 0.50 eV (32.1%) off. As a test of the frozen core, HSE06's shifts between gas molecules were set against all-electron ΔSCF in PySCF: O 1s was, on average over 15 shifts, 0.02 eV (1%) off. Each value is one atom's, in one small model, and atoms of one bonding differ by a few tenths of an eV in a glass. The core is frozen but for the hole."], "members": [{"member": "interstitial H, 1.3 Å into the Si from interface 1: O224, 2.3 Å from the defect's centre, with bonds to two Si", "HSE06": 0.74, "r²SCAN": 0.7, "PBEsol": 0.61}, {"member": "interstitial H, 0.1 Å into the Si from interface 1: O199, 2.6 Å from the defect's centre, with bonds to three Si", "note": "With the defect in charge +1, O199 lies 1.9 Å from its own site in the clean stack; 4 bonds beyond the defect's own atoms have formed or broken, so the changes include a rearrangement of the stack.", "HSE06": 1.96, "r²SCAN": 1.8, "PBEsol": 1.6}], "agreement": {"margin": 0.1, "all methods": {"on_each_member's_sign": {"agree": 2, "disagree": 0}, "on_each_pair's_order": {"agree": 1, "disagree": 0}}, "r²SCAN against HSE06": {"on_each_member's_sign": {"agree": 2, "disagree": 0}, "on_each_pair's_order": {"agree": 1, "disagree": 0}, "mean_difference": -0.1, "mean_absolute_difference_as_percent_of_the_mean_size": 7.4, "mean_absolute_difference_in_changes_between_members_as_percent_of_their_mean_size": 9.8}, "PBEsol against HSE06": {"on_each_member's_sign": {"agree": 2, "disagree": 0}, "on_each_pair's_order": {"agree": 1, "disagree": 0}, "mean_difference": -0.245, "mean_absolute_difference_as_percent_of_the_mean_size": 18.1, "mean_absolute_difference_in_changes_between_members_as_percent_of_their_mean_size": 18.9}}}, {"quantity": "the change that the defect makes in an atom's O 1s binding energy, in eV, with the defect in charge −1", "methods_and_checks": ["XPS binding energies by ΔSCF in VASP 6.6.1, with plane waves to 420 eV and PAW potentials, in the screened hybrid HSE06, the meta-GGA r²SCAN and the GGA PBEsol, each self-consistent. A binding energy is the total energy with one core electron taken from one atom, less the ground state's, with the atoms held. The valence electrons relax about the hole. The hole is spherical and has no spin, and the other core electrons are frozen, so there are no multiplets, spin–orbit splittings, satellites or widths. The structures were relaxed beforehand in our DFT code's HSE06. The runs have the one k-point (¼, ¼, ¼). The electron leaves the cell, and the hole's periodic images are removed by this study's own solution of Komsa and Pasquarello's model, with the layers' calculated optical permittivities. That leaves a lone hole at its nearest interface, with the thick layer on each side going on for ever, and with any layer of under 8.5 Å between them as it is. No layer has free carriers. The defect has the lowest form that a search found near its site, from starts that were built by rule or proposed by learned potentials. It's named as it was built, and its bonds show what it became. Only a few of the added and near atoms have a hole. Most near ones were picked for a bond to an added atom or for the largest change of their potential in our DFT code, so they aren't typical. Each charge has the spin that a search for lower electronic states found in our DFT code, and keeps it with the hole. Of the charges that stayed at the defect, those given are up to three that HSE06 has lowest as the Fermi level crosses the gap of Si, with the one at its top, and the neutral one of a bare O vacancy. None under −4 was tried, and those over +4 only for some impurities and added protons. The defect's own images are removed by that model too, with static permittivities, and its cell is lined up with the clean stack at the far atoms. Each binding energy is calculated as a difference from the same line in a gas, and put on an absolute scale by the measured O 1s at 539.9 eV in H₂O (as given in Huang, J. Chem. Theory Comput., 20, 7990, 2024). A shift uses no measured value. The valence edge of Si is its bulk's, at the layer's middle in the clean stack, in each functional's own bands, and a crystal's includes spin–orbit coupling. Its distance from this cell's last filled level is our DFT code's, with r²SCAN's for PBEsol. A measurement from the Fermi level is higher by that level's height over the edge. Against measurements, this study's HSE06 values (r²SCAN's at metals) were off on average by 0.32 eV (28.4%) in 55 shifts of atoms at interfaces or defects (with the right sign in 50 of the 51 of 0.3 eV or more), 0.33 eV (12.1%) in 16 shifts between layers (with the right sign in 16 of the 16 of 0.3 eV or more) and 0.42 eV (42% of a typical shift of 1 eV) in 38 lines counted from another element's or from a metal's Fermi level. Our marks are 25% with nine right signs in ten for each of the first two groups, and 0.5 eV for the third. By those, the first misses. Without GeO₂'s values, whose miss led us to change Ge's PAW file, the first group was 0.29 eV (26.6%) off, and the first misses. 49 more measured values have no calculated one. A measured peak's assignment to a bonding is itself often inferred, and some were measured on another shell, as Ga's and Ge's 3d. Of the shifts in the first two groups, O's 12 were 0.50 eV (32.1%) off. As a test of the frozen core, HSE06's shifts between gas molecules were set against all-electron ΔSCF in PySCF: O 1s was, on average over 15 shifts, 0.02 eV (1%) off. Each value is one atom's, in one small model, and atoms of one bonding differ by a few tenths of an eV in a glass. The core is frozen but for the hole."], "members": [{"member": "interstitial H, 1.0 Å into the Si from interface 1: O224, 2.4 Å from the defect's centre, with bonds to two Si", "note": "With the defect in charge −1, the stack's own bond Si112–H119 has broken."}, {"member": "interstitial H, 0.1 Å into the amorphous Si₄O₅N₂ from interface 1: O199, 2.4 Å from the defect's centre, with bonds to two Si", "HSE06": -0.79, "r²SCAN": -0.77, "PBEsol": -0.65}]}]}